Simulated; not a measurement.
{"formula": "C5H4ClNO2", "space_group": "P2_1/c", "property": "relaxed structure and formation energy", "method": {"name": "r²SCAN+rVV10", "program": "dft", "known_error": "On molecular and organic crystals with hydrogen in our tests, none with a Hubbard U, it put 14 formation energies 0.1 eV per atom below their measured enthalpies, and made volumes 5% too small, on average. Its competing phases and elements may have used any of our builds. Put on one zero, their energies agreed within 0.13 meV per atom in nine of ten, but about one magnetic run in fifty ended in another state."}, "notes": ["The hull is built from a list of measured and predicted phases of these elements, in the same method. Most of those were relaxed by a learned potential and then loosely by DFT, which in a few left the potential's cell as it was.", "The formation energy leaves out zero-point energy, which matters with so much hydrogen.", "The cohesive energy is relative to free atoms, and not to free molecules.", "An organic compound can lie far above the hull and still keep, since its bonds change only over high barriers.", "The groups are judged by their atoms' distances, and leave out bonds to metals.", "A label such as C1 counts that element's sites, in the structure's order.", "The formation energy is relative to graphite, H₂ molecules, O₂ molecules, N₂ molecules and Cl₂ molecules.", "In a crystal of molecules, the gap in r²SCAN+rVV10 was typically 35 to 45% narrower than by G₀W₀ in our tests."], "structure": {"cell": {"a": 9.203, "b": 4.965, "c": 13.536, "beta": 116.32}, "sites": [["C", "4e", 0.0139, 0.1072, 0.1624], ["C", "4e", 0.0634, 0.6272, 0.6326], ["C", "4e", 0.1577, 0.6024, 0.3858], ["C", "4e", 0.2015, 0.1351, 0.9419], ["C", "4e", 0.2138, 0.7485, 0.6511], ["H", "4e", 0.0928, 0.2625, 0.2136], ["H", "4e", 0.2095, 0.5544, 0.1154], ["H", "4e", 0.2383, 0.7529, 0.3806], ["H", "4e", 0.4669, 0.1776, 0.271], ["O", "4e", 0.0719, 0.2215, 0.4324], ["O", "4e", 0.3572, 0.0984, 0.2511], ["N", "4e", 0.3571, 0.6494, 0.705], ["Cl", "4e", 0.3843, 0.225, 0.5193]], "relaxed_in": "r²SCAN+rVV10", "before_relaxation": {"source": "a measured one from the Crystallography Open Database", "space_group": "P2_1/c", "cell": {"a": 9.394, "b": 5.088, "c": 14.226, "beta": 117.88}, "sites": [["C", "4e", 0.0134, 0.0937, 0.1609], ["C", "4e", 0.0614, 0.6291, 0.6316], ["C", "4e", 0.157, 0.5858, 0.3861], ["C", "4e", 0.2008, 0.1392, 0.9403], ["C", "4e", 0.2115, 0.7463, 0.6498], ["H", "4e", 0.0798, 0.2268, 0.2039], ["H", "4e", 0.2043, 0.5888, 0.1197], ["H", "4e", 0.2243, 0.7117, 0.3804], ["H", "4e", 0.4448, 0.1475, 0.2785], ["O", "4e", 0.0728, 0.2213, 0.4323], ["O", "4e", 0.3522, 0.0928, 0.2455], ["N", "4e", 0.353, 0.6524, 0.7018], ["Cl", "4e", 0.3821, 0.2213, 0.5166]]}}, "values": {"formation_energy_eV_per_atom": -0.155, "energy_above_hull_meV_per_atom": 490, "cohesive_energy_eV_per_atom": 4.75, "band_gap_eV": 2.9, "gap_is_direct": false, "least_direct_gap_eV": 2.96, "density_g_per_cm3": 1.74, "volume_Å3_per_atom": 10.66, "magnetic_order": "none", "covalent_groups_of_non_metals_per_formula_unit": {"C5H4ClNO2": 1}, "dimensions_of_bonding": 0, "is_polar": false, "nearest_neighbours_Å": {"H–O": 1.0, "C–H": 1.08, "C–N": 1.29, "C–O": 1.35, "C–C": 1.36, "C–Cl": 1.69}, "neighbours": {"C1 and C3": "1 H at 1.08 Å and 2 C at 1.36 to 1.42 Å (C–C–C 105 to 107°)", "C2": "2 C at 1.37 and 1.43 Å and 1 O at 1.38 Å", "C4": "1 O at 1.35 Å, 1 C at 1.36 Å (O–C–C 112°) and 1 Cl at 1.69 Å", "C5": "1 H at 1.08 Å, 1 N at 1.29 Å and 1 C at 1.43 Å (N–C–C 127°)", "H1, H2 and H3": "1 C at 1.08 Å", "H4": "1 O at 1.00 Å, facing 1 N at 1.73 Å (O–H···N 172°)", "O1": "2 C at 1.35 and 1.38 Å (106° apart)", "O2": "1 H at 1.00 Å and 1 N at 1.38 Å", "N": "1 C at 1.29 Å and 1 O at 1.38 Å (C–N–O 113°)", "Cl": "1 C at 1.69 Å"}, "lowest_mixture_of_other_formulas": [{"formula": "NH4Cl", "space_group": "P-43m", "share_of_atoms": 0.462, "formation_energy_eV_per_atom": -0.706, "structure_is_from": "the Materials Project"}, {"formula": "C", "share_of_atoms": 0.308}, {"formula": "CO2", "space_group": "Pa-3", "share_of_atoms": 0.231, "formation_energy_eV_per_atom": -1.384, "structure_is_from": "the Materials Project"}], "energy_above_that_mixture_meV_per_atom": 490}, "measured": ["Measured at 298 K: a = 9.394 Å, b = 5.088 Å, c = 14.226 Å and β = 117.88° (Wang et al., Acta Crystallographica E, 2006; COD 2208862). The relaxed volume is 7.8% smaller. In the measured cell, the relaxed fractional coordinates put every atom but H within 0.09 Å of its measured place, and every H within 0.32 Å. A measured place of H is often rough, above all where it was found with X-rays, which hardly see H and put it too near the atom that it is bonded to. One C atom's nearest C in the measured crystal lies at 1.33 Å, and in the relaxed one those two lie 1.36 Å apart. Either the calculation or the measurement may be at fault, since published coordinates are often much less sure than the cell.", "Measured: volume 11.56 Å³/atom (298 K, diffraction).", "Measured: volume 11.40 Å³/atom (293 K, diffraction)."], "notes_on_the_results": {"notes": ["DFT reaches this structure both by itself and after a learned potential has taken the relaxation's first steps. No distortion of lower symmetry was looked for, except any that an order of spins or orbitals brings, so the crystal may be unstable against one.", "Its volume ends 8% smaller than in the measured structure from which it began. The calculation leaves out thermal and zero-point expansion.", "The strongest bonds, judged by their lengths, form separate C₅H₄O₂NCl groups, and the shortest contact between those is H–N at 1.73 Å. Between atoms other than H it is O–N at 2.73 Å.", "Another structure of this formula, in space group P2_1/c too, made of separate C₅H₄O₂NCl molecules whose atoms are bonded differently, lies 214 meV per atom below the crystal. That structure has a formation energy of −0.369 eV per atom and 10.8 Å³ per atom, and is listed with 52 atoms in its primitive cell. On its own mesh of k-points, that structure's gap is 2.3 eV in r²SCAN+rVV10.", "No moments survive from a start with parallel spins.", "The band gap is indirect, from the zone-boundary point k = (0.5, 0.5, 0) to Γ. The least direct gap lies at Γ. Here k is in the reciprocal axes of the conventional cell."]}, "run_times": {"relaxation_and_ground_state": ["The learned potential PET-MAD, first guess at the structure, which DFT may not use (52 atoms): 28 s on 4 vCPUs (AMD EPYC).", "r²SCAN+rVV10 single point, 2 runs (52 atoms, 18 k-points, spin-polarised): 10 to 11 s each on 16 vCPUs (AMD EPYC).", "r²SCAN+rVV10 relaxation, 4 runs (52 atoms): from 13 s (18 k-points, 2 steps) to 40 s (18 k-points, 15 steps) on 16 vCPUs, summing to 96 s.", "r²SCAN+rVV10 single point with band energies, 2 runs (52 atoms, 18 k-points): 9 s (bands at 20 k-points) and 19 s (bands at 61 k-points) on 16 vCPUs (AMD EPYC).", "Together these used 41 vCPU-minutes."]}}